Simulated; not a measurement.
{"formula": "GaAs", "crystal": "GaAs", "space_group": "F-43m", "property": "how much a point defect lowers the lattice thermal conductivity", "of": {"defect": "B on Ga's site", "site": "4a (0, 0, 0)", "charge": 0, "unpaired_electrons": 0, "guest's_distance_from_that_site_in_r²SCAN_Å": 0.0, "masses_amu": {"B": 10.8, "Ga": 69.7}, "1e20_per_cm3_as_percent_of_the_atoms": 0.23}, "series": ["Defects on Ga's site in GaAs, at a charge of 0, as scatterers of heat", "B on Ga's site in GaAs, at each charge, as a scatterer of heat", "B on Ga's site in different crystals, at a charge of 0, as a scatterer of heat"], "method": {"programs": "VASP 6.6.1 for the forces, phono3py 4.13 for three-phonon scattering and the Boltzmann equation, FourPhonon 1.3 for four-phonon scattering, and our own scripts for the sum over the three lowest branches, isotope scattering (by Tamura's formula), relaxations, force constants and T-matrix", "steps": ["The defect's spin and starting structure were taken from a separate search of ours in VASP, among several structures. By that search's energies in r²SCAN, set against HSE06's band edges, this is its stable charge for Fermi levels from 0 to 1.36 eV above the valence-band top, in a gap of 1.36 eV.", "It was relaxed in r²SCAN in supercells of 64 and 216 sites, and from r²SCAN's structure in HSE06 and in PBEsol in 64, each at that method's own lattice constants. Since one k-point can distort a defect in the small supercell, r²SCAN relaxed it there with 4 symmetric ones, and the force that one alone then leaves was taken out of the other two methods' relaxations. Its distances and stretching constants are given for the large supercell in r²SCAN, and for the small one in the other two.", "In each of those, force constants were calculated for the guest and its first neighbours, and for any far-moved or spin-bearing atoms and their neighbours, by moves of ±0.02 Å, with symmetry used for equivalent atoms. In r²SCAN's small supercell that was done for the nearest 17 atoms, out to about the second neighbours, and every method takes the outer ones' part from there. HSE06 and PBEsol take the change from the small supercell to the large one from r²SCAN. Further out, to about 11 Å, the change in the force constants comes from the defect's strain and the pure crystal's third-order constants.", "Each phonon's rate of scattering is the T-matrix's, which holds to all orders for one defect in an endless crystal (after Mingo and others, 2010). It's averaged over the defect's orientations, multiplied by the concentration, and added to the phonon's other rates. A rate that is given for a frequency is a weighted mean over the phonons within about 12% of it, each scaled to it as the fourth power (or within about 20% and as the square, for the pure crystal's). So near a sharp resonance it can be far from the rate at that very frequency. Mass and bonds interfere, so their separate parts don't add up to the whole. A resonance here is a frequency at which one scattering channel's phase shift rises through an odd multiple of π/2, where that channel scatters as strongly as it can. It may be sharp or very broad, and is counted only if the shift goes on by at least 0.1π before it falls back. The shifts are found with the crystal's spectrum smoothed over about 0.2% of its highest frequency, so a resonance that needs a sharper feature of that spectrum, such as a flat band's edge, isn't counted. In 200 tests on coarser grids of frequencies and wavevectors, 96% gave the same result within 3%. In the others the lowest resonance moved by up to 60%, or was found on only one grid.", "The pure crystal was relaxed in each method, at 0 K and with no thermal expansion. HSE06's was relaxed in r²SCAN with the hybrid's change in the forces and stress added, as found in a supercell of 64 atoms.", "Its harmonic force constants come from moving each atom by ±0.02 Å, in r²SCAN in a supercell of 216 atoms. HSE06's and PBEsol's are those, plus the method's own difference from r²SCAN in 64 atoms. Each supercell has one k-point, away from Γ, and a cutoff of 420 eV. The host's Ga has its d shell in the PAW core. The dipoles' long-range part has VASP's Born charges in PBEsol, and the electronic permittivity in r²SCAN from our DFT code. It's multiplied by 1.01 in HSE06 and 0.88 in PBEsol, as fitted to their distant force constants.", "Its third- and fourth-order constants were fitted to the forces in small, randomly shaken supercells, in r²SCAN and in PBEsol. HSE06 has no fit of its own. It takes r²SCAN's, with the third order multiplied by 1.03, the ratio of the two methods' cubic forces in one shaken supercell.", "The conductivity is the lattice's alone, with three-phonon, four-phonon and natural isotope scattering, and is a mean over directions unless one is named. Relaxation times were summed over a mesh of 29,791 wavevectors, except in the three lowest branches, which our own script summed over 6,000 distinct ones that crowd towards Γ. There the three- and four-phonon rates are interpolated, with the three-phonon ones near Γ calculated on meshes two and four times as fine. For longer waves than were calculated, both are taken to fall as the square of the frequency. What the full solution of the Boltzmann equation adds to the relaxation times' result was taken from a mesh of 9,261 wavevectors, and the tunnelling between branches was added."], "known_error": "This method missed our pass mark against measurements at 300 K. For 11 impurities that give few free carriers, r²SCAN's added thermal resistivity is typically off by a factor of 1.6, either way, where the mark was 1.5. The worst three are off by 2.5 to 3, and the conductivity itself typically by 22%. Of 21 pairs of their samples that differ clearly, 15 are in the right order. A twelfth impurity gave no result. The change in the force constants is cut off beyond the nearest atoms, in every method alike. Against r²SCAN's own forces for a frozen sound wave, on ten dopants, that put the bonds' part of the scattering off by about 10% in the middle of the acoustic band, and by a typical factor of 1.5 (2.7 at worst) at the lowest frequencies tested, either way. Against published calculations of 12 defects, r²SCAN's added resistivity is within 40% for nine. For three shallow dopants it's about two to four times smaller than theirs, which we haven't explained."}, "results": {"r²SCAN": {"mean_conductivity_at_300_K_W_per_m_K": {"pure": 43.2, "1e17 per cm³": 43.1, "1e18 per cm³": 42.9, "1e19 per cm³": 41.1, "1e20 per cm³": 31.6, "1e21 per cm³": 16.0}, "defects_per_cm3_that_lower_it_by": {"a tenth": 2.4e+19, "half": 4.2e+20}, "with_1e20_defects_per_cm3": {"fall_at_300_K_percent": 27, "added_thermal_resistivity_at_300_K_m_K_per_kW": 8.5, "conductivity_at_300_K_with_part_of_the_scattering_W_per_m_K": {"the change of mass alone": 35.8, "the change of the bonds alone": 34.4}, "other_conductivities_W_per_m_K": {"at 200 K": {"pure": 70.5, "with_defects": 46.1}, "at 400 K": {"pure": 30.7, "with_defects": 24.1}, "at 600 K": {"pure": 19.0, "with_defects": 16.1}, "with boundaries that limit free paths to 20 nm, at 300 K": {"pure": 7.19, "with_defects": 5.89}, "with boundaries that limit free paths to 100 nm, at 300 K": {"pure": 16.6, "with_defects": 12.0}, "with boundaries that limit free paths to 1000 nm, at 300 K": {"pure": 31.2, "with_defects": 21.7}}, "below_which_half_of_the_heat_is_carried_by_relaxation_times_at_300_K": {"frequency_THz": {"pure": 1.8}, "free_path_nm": {"pure": 190}}, "mean_scattering_rates_of_phonons_at_300_K_per_ns": {"0.5 THz": {"by_the_defects": 0.016, "by_their_mass_alone": 0.0076, "by_their_bonds_alone": 0.0079, "in_the_pure_crystal": 2.2}, "1 THz": {"by_the_defects": 0.3, "by_their_mass_alone": 0.13, "by_their_bonds_alone": 0.15, "in_the_pure_crystal": 4.8}, "1.5 THz": {"by_the_defects": 2.3, "by_their_mass_alone": 0.82, "by_their_bonds_alone": 1.4, "in_the_pure_crystal": 9.0}, "2 THz": {"by_the_defects": 16, "by_their_mass_alone": 4.5, "by_their_bonds_alone": 12, "in_the_pure_crystal": 30}, "3 THz": {"by_the_defects": 71, "by_their_mass_alone": 36, "by_their_bonds_alone": 57, "in_the_pure_crystal": 49}, "4 THz": {"by_the_defects": 76, "by_their_mass_alone": 11, "by_their_bonds_alone": 4.6, "in_the_pure_crystal": 85}}}, "lowest_resonance": {"frequency_THz": 3.7}, "the_guest's_neighbours": [{"to": "4 As", "distance_Å": 2.17, "stretching_constant_eV_per_Å2": 4.3}], "Ga's_neighbours_in_the_pure_crystal": [{"to": "4 As", "distance_Å": 2.46, "stretching_constant_eV_per_Å2": 5.9}], "principal_stiffnesses_against_moving_that_atom_alone_eV_per_Å2": {"B": [9.5, 9.5, 9.5], "Ga in the pure crystal": [9.6, 9.6, 9.6]}}, "HSE06": {"mean_conductivity_at_300_K_W_per_m_K": {"pure": 46.9, "1e17 per cm³": 46.9, "1e18 per cm³": 46.6, "1e19 per cm³": 44.5, "1e20 per cm³": 33.9, "1e21 per cm³": 16.9}, "defects_per_cm3_that_lower_it_by": {"a tenth": 2.2e+19, "half": 3.9e+20}, "with_1e20_defects_per_cm3": {"fall_at_300_K_percent": 28, "added_thermal_resistivity_at_300_K_m_K_per_kW": 8.2, "conductivity_at_300_K_with_part_of_the_scattering_W_per_m_K": {"the change of mass alone": 38.8, "the change of the bonds alone": 37.2}, "other_conductivities_W_per_m_K": {"at 200 K": {"pure": 76.5, "with_defects": 49.4}, "at 400 K": {"pure": 33.4, "with_defects": 25.9}, "at 600 K": {"pure": 20.8, "with_defects": 17.5}, "with boundaries that limit free paths to 20 nm, at 300 K": {"pure": 7.42, "with_defects": 6.04}, "with boundaries that limit free paths to 100 nm, at 300 K": {"pure": 17.3, "with_defects": 12.4}, "with boundaries that limit free paths to 1000 nm, at 300 K": {"pure": 33.3, "with_defects": 22.8}}, "below_which_half_of_the_heat_is_carried_by_relaxation_times_at_300_K": {"frequency_THz": {"pure": 1.8}, "free_path_nm": {"pure": 220}}, "mean_scattering_rates_of_phonons_at_300_K_per_ns": {"0.5 THz": {"by_the_defects": 0.016, "by_their_mass_alone": 0.0072, "by_their_bonds_alone": 0.0084, "in_the_pure_crystal": 1.9}, "1 THz": {"by_the_defects": 0.3, "by_their_mass_alone": 0.13, "by_their_bonds_alone": 0.16, "in_the_pure_crystal": 4.4}, "1.5 THz": {"by_the_defects": 2.2, "by_their_mass_alone": 0.76, "by_their_bonds_alone": 1.4, "in_the_pure_crystal": 7.9}, "2 THz": {"by_the_defects": 15, "by_their_mass_alone": 4.1, "by_their_bonds_alone": 11, "in_the_pure_crystal": 27}, "3 THz": {"by_the_defects": 71, "by_their_mass_alone": 36, "by_their_bonds_alone": 59, "in_the_pure_crystal": 50}, "4 THz": {"by_the_defects": 96, "by_their_mass_alone": 15, "by_their_bonds_alone": 8.7, "in_the_pure_crystal": 70}}}, "lowest_resonance": {"frequency_THz": 3.8}, "the_guest's_neighbours": [{"to": "4 As", "distance_Å": 2.17, "stretching_constant_eV_per_Å2": 4.5}], "Ga's_neighbours_in_the_pure_crystal": [{"to": "4 As", "distance_Å": 2.45, "stretching_constant_eV_per_Å2": 6.1}], "principal_stiffnesses_against_moving_that_atom_alone_eV_per_Å2": {"B": [10.3, 10.3, 10.3], "Ga in the pure crystal": [10.0, 10.0, 10.0]}}, "PBEsol": {"mean_conductivity_at_300_K_W_per_m_K": {"pure": 36.9, "1e17 per cm³": 36.9, "1e18 per cm³": 36.8, "1e19 per cm³": 35.4, "1e20 per cm³": 27.9, "1e21 per cm³": 14.5}, "defects_per_cm3_that_lower_it_by": {"a tenth": 2.8e+19, "half": 4.9e+20}, "with_1e20_defects_per_cm3": {"fall_at_300_K_percent": 24, "added_thermal_resistivity_at_300_K_m_K_per_kW": 8.7, "conductivity_at_300_K_with_part_of_the_scattering_W_per_m_K": {"the change of mass alone": 31.9, "the change of the bonds alone": 30.1}, "other_conductivities_W_per_m_K": {"at 200 K": {"pure": 61.0, "with_defects": 41.3}, "at 400 K": {"pure": 26.2, "with_defects": 21.1}, "at 600 K": {"pure": 16.1, "with_defects": 14.0}, "with boundaries that limit free paths to 20 nm, at 300 K": {"pure": 6.14, "with_defects": 5.12}, "with boundaries that limit free paths to 100 nm, at 300 K": {"pure": 13.6, "with_defects": 10.2}, "with boundaries that limit free paths to 1000 nm, at 300 K": {"pure": 25.8, "with_defects": 18.6}}, "below_which_half_of_the_heat_is_carried_by_relaxation_times_at_300_K": {"frequency_THz": {"pure": 1.6}, "free_path_nm": {"pure": 250}}, "mean_scattering_rates_of_phonons_at_300_K_per_ns": {"0.5 THz": {"by_the_defects": 0.023, "by_their_mass_alone": 0.0094, "by_their_bonds_alone": 0.013, "in_the_pure_crystal": 1.9}, "1 THz": {"by_the_defects": 0.47, "by_their_mass_alone": 0.17, "by_their_bonds_alone": 0.26, "in_the_pure_crystal": 5.0}, "1.5 THz": {"by_the_defects": 4.4, "by_their_mass_alone": 1.2, "by_their_bonds_alone": 3.0, "in_the_pure_crystal": 11}, "2 THz": {"by_the_defects": 24, "by_their_mass_alone": 6.5, "by_their_bonds_alone": 20, "in_the_pure_crystal": 44}, "3 THz": {"by_the_defects": 61, "by_their_mass_alone": 38, "by_their_bonds_alone": 53, "in_the_pure_crystal": 70}, "4 THz": {"by_the_defects": 23, "by_their_mass_alone": 8.6, "by_their_bonds_alone": 2.9, "in_the_pure_crystal": 130}}}, "lowest_resonance": {"frequency_THz": 3.5}, "the_guest's_neighbours": [{"to": "4 As", "distance_Å": 2.17, "stretching_constant_eV_per_Å2": 4.5}], "Ga's_neighbours_in_the_pure_crystal": [{"to": "4 As", "distance_Å": 2.46, "stretching_constant_eV_per_Å2": 5.9}], "principal_stiffnesses_against_moving_that_atom_alone_eV_per_Å2": {"B": [9.7, 9.7, 9.7], "Ga in the pure crystal": [9.3, 9.3, 9.3]}}}, "agreement": "At 300 K, 1e20 of these defects per cm³ lower the mean conductivity by 27% in r²SCAN, 28% in HSE06 and 24% in PBEsol. So the methods agree closely on the added resistivity, whose largest value is 1.07 times the smallest. Beside that of the Ga that it replaces, the guest's mean stiffness is 1% lower in r²SCAN, 4% higher in HSE06 and 4% higher in PBEsol. In every method the changes of mass and of the bonds scatter about equally. The lowest resonance is at 3.7 THz in r²SCAN, 3.8 THz in HSE06 and 3.5 THz in PBEsol.", "structure": {"host": {"cell_in_Å": {"r²SCAN": {"a": 5.672}, "HSE06": {"a": 5.667}, "PBEsol": {"a": 5.683}}, "sites_in_r²SCAN": [["Ga", "4a", 0.0, 0.0, 0.0], ["As", "4c", 0.25, 0.25, 0.25]], "starting_structure": "a measured one from the Crystallography Open Database"}, "the_guest's_place_in_r²SCAN_as_fractions_of_the_cell": [0.001, 0.001, 0.999], "nearby_atoms_in_r²SCAN_in_Å_from_the_guest_with_x_along_a_and_y_in_the_plane_of_a_and_b": [["B", 0.0, 0.0, 0.0], ["As", 1.25, 1.25, 1.26], ["As", -1.25, -1.25, 1.25], ["As", -1.26, 1.25, -1.25], ["As", 1.25, -1.26, -1.25], ["Ga", 2.77, 2.77, -0.01], ["Ga", -2.78, -0.01, -2.77], ["Ga", 0.01, 2.77, -2.77], ["Ga", 2.77, -0.01, 2.78], ["Ga", 2.77, -2.78, 0.01], ["Ga", -0.01, -2.78, -2.77], ["Ga", 2.77, 0.01, -2.77], ["Ga", -2.78, 2.77, 0.01], ["Ga", -0.01, 2.77, 2.78], ["Ga", -2.78, -2.78, -0.01], ["Ga", 0.01, -2.78, 2.78], ["Ga", -2.78, 0.01, 2.78]]}, "notes": {"on all the methods": ["These values are for this defect alone, spread at random, with no clusters or precipitates. The higher concentrations may be far more than the crystal can dissolve.", "Spin–orbit coupling is left out.", "In r²SCAN, the added resistivity at 1e20 per cm³ changes by 0.93% without the finest mesh of wavevectors, by relaxation times, and by 0.76% if the second neighbours' own force constants come from the strain alone.", "The pure crystal's own force constants and scattering rates were calculated once beforehand, in 113 core-hours, which the runs below leave out."]}, "run_times": ["r²SCAN relaxation in VASP, 2 runs (64 to 216 atoms): 263 to 731 s each on 32 vCPUs (AMD EPYC).", "r²SCAN relaxation in VASP (64 atoms): 65 s on 16 vCPUs (AMD EPYC).", "r²SCAN force constants in VASP (64 atoms): 832 s on 16 vCPUs (AMD EPYC).", "the change in the force constants, and the supercell's stability, 4 runs: 1 to 2 s each on 4 vCPUs (AMD EPYC, Intel Xeon).", "r²SCAN force constants in VASP, 2 runs (216 atoms): 839 to 1,531 s each on 32 vCPUs (AMD EPYC, Intel Xeon).", "the T-matrix, and the Boltzmann equation in phono3py, 3 runs: 302 to 463 s each on 16 vCPUs (Intel Xeon).", "the scattering's phase shifts, for any resonances, 3 runs: 83 to 88 s each on 16 vCPUs (AMD EPYC).", "HSE06 relaxation in VASP (64 atoms): 204 s on 16 vCPUs (Intel Xeon).", "HSE06 force constants in VASP (64 atoms): 991 s on 16 vCPUs (AMD EPYC).", "PBEsol relaxation in VASP (64 atoms): 112 s on 16 vCPUs (Intel Xeon).", "PBEsol force constants in VASP (64 atoms): 208 s on 16 vCPUs (AMD EPYC)."]}